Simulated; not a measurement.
{"formula": "VAsP", "space_group": "C2/m", "property": "electric field gradients and quadrupole couplings", "method": {"name": "r²SCAN", "program": "dft", "known_error": "In our tests on 74 crystals, 83 quadrupole couplings of various elements lay typically 10% from the measured ones, and within 25% four times in five, though small ones can be far off."}, "notes": ["The gradients are for atoms at rest. Vzz is the tensor's principal value of largest size. A coupling is the size of eQVzz/h, for the isotope's tabulated quadrupole moment Q (Stone, IAEA, INDC(NDS)-0833, 2021)."], "caution": "Some of these results are doubtful; see the notes after them.", "structure": {"cell": {"a": 8.747, "b": 3.207, "c": 7.282, "beta": 120.22}, "sites": [["V", "4i", 0.1615, 0, 0.2065], ["As", "4i", 0.4051, 0, 0.1084], ["P", "4i", 0.141, 0, 0.5303]], "relaxed_in": "r²SCAN", "starting_structure": "a calculated one from the Open Quantum Materials Database"}, "values": {"sites": {"V": {"Vzz_1e21_V_per_m2": -2.78, "asymmetry": 0.93, "isotope": "51V", "quadrupole_coupling_size_MHz": 3.5, "highest_NQR_line_MHz": 0.679}, "As": {"Vzz_1e21_V_per_m2": -6.35, "asymmetry": 0.42, "Vzz_axis": "towards a neighbouring As", "isotope": "75As", "quadrupole_coupling_size_MHz": 47.7, "highest_NQR_line_MHz": 24.6}, "P": {"Vzz_1e21_V_per_m2": -6.65, "asymmetry": 0.76}}}, "ground_state": {"method": "r²SCAN", "program": "dft", "energy_above_hull_meV_per_atom": 75, "magnetic_order": "none"}, "notes_on_the_results": {"notes": ["By Löwdin's projections, As's p orbital along the axis of Vzz holds 1.22 electrons, and the two across it 1.15 each on average. These counts move charge from anions to cations, so they compare only between sites with like neighbours, and to about 0.03 electron. In our tests an imbalance of under 0.2 electron followed the gradient poorly.", "At V and P, a coarser mesh of k-points may change the gradient by up to a quarter, or by 0.04 × 10²¹ V/m² where it is small.", "Where the asymmetry is near 1, Vzz's sign and axis say little."]}, "run_times": {"this_property": ["r²SCAN single point with electric field gradients, 2 runs (6 atoms): 11 s (2,240 k-points) and 22 s (4,800 k-points) on 16 vCPUs (AMD EPYC).", "r²SCAN single point (6 atoms, 1,080 k-points): 29 s on 4 vCPUs (AMD EPYC).", "Together these used 11 vCPU-minutes."]}}